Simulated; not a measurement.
{"formula": "LiYbFeF6", "space_group": "P-1", "property": "effective masses", "method": {"name": "r²SCAN+U without spin–orbit coupling or phonons, as the bare bands' conductivity masses, averaged over each edge's carriers at 300 K", "program": "The DFT code and BoltzTraP2 26.3.1", "known_error": "Our tests don't cover masses that fail their checks, or that are from a gap under 0.1 eV."}, "notes": ["Values are capped at 50 mₑ. A heavier mass is only rough, and the interpolation's noise can make it far too light.", "These masses can depend strongly on the U, and with the same U two codes differed by a quarter in one of our tests. Real carriers in such a crystal may hop as small polarons, which are left out.", "The remaining notes are on the crystal's structure and ground state.", "The crystal's structure is within 0.1 Å of space group P-31c.", "r²SCAN binds trivalent Yb too weakly, by about 0.6 eV for each Yb atom beyond its usual error, and divalent YbCl₂ by 0.4, in our tests against measurement. It also puts Yb's filled 4f levels too high, which narrows the gap of a compound of divalent Yb or closes it.", "Beside the open 4f shell of trivalent Ce, Eu or Yb, the gap in r²SCAN+U usually opens at the 4f levels, and was 4 to 8 times too narrow in our tests on five oxides.", "r²SCAN+U can choose the wrong magnetic order, or give one to a crystal that really has none.", "With a U, an order of the d orbitals can distort a crystal far more than it really does."], "caution": "Some of these results are doubtful; see the notes after them.", "structure": {"cell": {"a": 5.11, "b": 5.141, "c": 9.705, "alpha": 89.83, "beta": 89.95, "gamma": 60.33}, "sites": [["Li", "2i", 0.3353, 0.3293, 0.2502], ["Yb", "1a", 0, 0, 0], ["Yb", "1b", 0, 0, 0.5], ["Fe", "2i", 0.3344, 0.3324, 0.7504], ["F", "2i", 0.0023, 0.3422, 0.3665], ["F", "2i", 0.0035, 0.345, 0.8654], ["F", "2i", 0.3397, 0.0074, 0.134], ["F", "2i", 0.3437, 0.6584, 0.8664], ["F", "2i", 0.3455, 0.6584, 0.3647], ["F", "2i", 0.348, 0.9945, 0.6338]], "relaxed_in": "r²SCAN+U (U = 2.5 eV on Fe)", "starting_structure": "a guess, made by putting other elements into another crystal's structure, and relaxing or resizing it with learned potentials"}, "values": {"electron_mass_mₑ": null, "hole_mass_mₑ": null}, "ground_state": {"method": "r²SCAN+U", "program": "dft", "energy_above_hull_meV_per_atom": 37, "magnetic_order": "antiferromagnetic", "kind_of_order_is_decided_in_this_method": false}, "notes_on_the_results": {"notes": ["Carrier masses, by BoltzTraP2 on the DFT code's bands in r²SCAN+U without spin–orbit coupling, whose gap is 0.07 eV. They are averaged over the carriers in all of a band edge's valleys at 300 K, with one relaxation time. The figures in these notes are only a guide, and aren't given as values.", "Electrons: 18.4 mₑ at 14° from [1−11], 85 at 20° from [1−1−1] and 2900 along [110], with a harmonic mean of 45.3. Their density-of-states mass, with all bands and valleys, is 23.9 mₑ. At the edge's own wavevector, the next band of its spin lies 0.11 eV higher. Among the states within 0.1 eV of the edge, that vertical distance falls to zero.", "Holes: 29.8 mₑ at 12° from [1−11], 100 at 16° from the normal to the ac plane and 330 at 25° from a, with a harmonic mean of 64. Their density-of-states mass, with all bands and valleys, is 22.9 mₑ. At the edge's own wavevector, the next band of its spin lies 0.05 eV lower. Among the states within 0.1 eV of the edge, that vertical distance falls to zero.", "The magnetic cell is twice as large as the crystal's primitive cell. That folds the bands, so the next band can be the same one, brought from another wavevector.", "With a gap under 0.1 eV the masses are unsure, since a slight error in the levels could close it, or change a light mass greatly.", "The remaining notes are on the crystal's structure and ground state.", "The crystal's relaxation began in space group P-31c with 18 atoms in the primitive cell, and didn't keep that symmetry.", "One structure of this formula that might lie lower, LiYbFeF₆ (structure by analogy, a second form in space group P-31c, with 18 atoms in its primitive cell), went uncalculated, so the energy above the hull may be too low.", "The magnetic order is undecided, since the lowest states are too close to rank with confidence."]}, "run_times": {"this_property": ["r²SCAN+U single point with band energies, with its SCF unconverged, 10 runs (36 atoms, 240 k-points, spin-polarised): from 14 min to 53 min (both of those: bands at 1 k-point) on 16 vCPUs, summing to 4.5 h.", "r²SCAN+U single point with band energies, 5 runs (36 atoms, 240 k-points, spin-polarised): from 46 min (bands at 320 k-points) to 63 min (bands at 1 k-point) on 32 vCPUs, summing to 4.5 h.", "BoltzTraP2, band interpolation and Boltzmann transport (36 atoms, 8 bands, 141 irreducible k-points): 3 s on 4 vCPUs (AMD EPYC).", "Together these used 216 vCPU-hours."]}}